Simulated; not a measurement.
{"formula": "Fe4CoNi7", "space_group": "P-1", "property": "plasma frequency and Fermi velocity", "method": {"name": "r²SCAN", "program": "The DFT code and BoltzTraP2 26.3.1", "known_error": "In our tests on 28 metals, its plasma frequencies missed the measured ones by 13% in the median and were mostly too high, most of all in the magnets Fe and FeSn, at 1.7 and 2.6 times the measured."}, "notes": ["BoltzTraP2 interpolated the bands from 14722 irreducible k-points. The sums over the Fermi surface are at 300 K, without spin–orbit coupling. The plasma frequency is Drude's, unscreened. All electrons are taken to have one mean free path λ, which isn't calculated. Correlations that make electrons heavier are left out.", "These are the figures of the magnetic order that is given, and can change much with that order.", "The remaining notes are on the crystal's structure and ground state.", "r²SCAN puts the magnetic metals Cr, Fe and Co too low in energy beside many of their compounds, so one that has been made can seem unstable, most of all where that element is among its competing phases.", "r²SCAN can give a metal moments that are too large, or that the real one lacks, and can choose the wrong order."], "structure": {"cell": {"a": 4.363, "b": 4.969, "c": 6.536, "alpha": 100.33, "beta": 108.23, "gamma": 90.53}, "sites": [["Fe", "2i", 0.1801, 0.4236, 0.6719], ["Fe", "2i", 0.3218, 0.8397, 0.3288], ["Co", "1a", 0, 0, 0], ["Ni", "1c", 0, 0.5, 0], ["Ni", "2i", 0.1692, 0.9171, 0.6639], ["Ni", "2i", 0.3274, 0.3364, 0.3349], ["Ni", "2i", 0.4972, 0.2469, 0.9984]], "relaxed_in": "r²SCAN", "starting_structure": "a calculated one from the Alexandria database"}, "values": {"plasma_frequency_eV": 5.99, "rms_fermi_velocity_1e5_m_per_s": 5.05, "resistivity_times_mean_free_path_1e-16_ohm_m2": 10.4, "lowest_plasma_frequency_eV": 5.91, "highest_plasma_frequency_eV": 6.09, "resistivity_times_mean_free_path_along_best_axis_1e-16_ohm_m2": 9.78, "resistivity_times_mean_free_path_along_worst_axis_1e-16_ohm_m2": 11.2, "spin_polarisation_of_current_percent": 84}, "ground_state": {"method": "r²SCAN", "program": "dft", "energy_above_hull_meV_per_atom": 82, "magnetic_order": "ferromagnetic"}, "notes_on_the_results": {"notes": ["The plasma frequency is 6.09 eV at 21° from the normal to the ac plane, 5.96 at 20° from a and 5.91 at 13° from c, with a root mean square of 5.99.", "The resistivity times λ is 9.78 × 10⁻¹⁶ Ω m² at 19° from [110], 10.3 at 24° from a and 11.2 at 8° from the normal to the ab plane, with a harmonic mean of 10.4.", "The mean plasma frequency is 5.74 eV for the majority spin and 1.70 eV for the minority spin, which add in squares. In these sums the two spins have 0.14 and 0.45 states per eV and atom, with root-mean-square velocities of 10.1 and 1.64 × 10⁵ m/s. With one relaxation time, the current's spin polarisation is 84%, in favour of the majority spin."]}, "run_times": {"this_property": ["r²SCAN single point with band energies, 89 runs (12 atoms, 700 k-points, spin-polarised): from 63 s (bands at 160 k-points) to 4.2 min (bands at 313 k-points) on 16 vCPUs, summing to 3.1 h.", "BoltzTraP2, band interpolation and Boltzmann transport, 3 runs (12 atoms, 17 bands): from 36 s (316 irreducible k-points) to 57 s (2,342 irreducible k-points) on 4 vCPUs (AMD EPYC), summing to 2.2 min.", "BoltzTraP2, band interpolation and Boltzmann transport, 2 runs (12 atoms, 17 bands): 2.1 min (6,752 irreducible k-points) and 10 min (14,722 irreducible k-points) on 32 vCPUs (AMD EPYC).", "Together these used 57 vCPU-hours."]}}